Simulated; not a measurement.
{"material": "amorphous Al₆₂B₃₂Mg₆ oxide", "nominal_atomic_percent": {"Al": 25.1, "B": 12.96, "Mg": 2.43, "O": 59.51}, "how_its_cells_were_made": "The learned potential PET-MAD-S 1.6 cooled 6 melts of about 100 atoms (starting temperature 3300 to 3600 K) at 90 to 99 K/ps, with its pressure corrected to DFT's, to 45% of their starting temperature, and then to 300 K in a few ps. VASP, in r²SCAN+rVV10 without spin, then relaxed each glass's atoms and volume at 0 K. Springs kept the hot anions from pairing. So fast a quench leaves more disorder than a real glass has, and the composition may really crystallise or unmix.", "cell": "Number 4 of 6. One cell's values scatter about the glass's.", "atoms_in_the_cell": {"Al": 25, "B": 13, "Mg": 3, "O": 60}, "structure": {"method": "A learned potential's quench, last relaxed in r²SCAN+rVV10 by our DFT code.", "cubic_cell_side_angstrom": 10.268, "positions_angstrom": {"Al": [[0.33, 3.75, 3.13], [3.12, 9.5, 0.79], [6.08, 2.88, 9.09], [5.73, 4.01, 6.17], [3.19, 2.96, 7.94], [2.44, 4.46, 0.06], [4.62, 0.63, 8.79], [9.3, 1.37, 4.58], [1.11, 8.72, 8.49], [2.7, 8.06, 3.37], [7.67, 4.97, 9.9], [1.9, 1.75, 4.11], [2.02, 7.66, 6.07], [8.77, 0.16, 1.52], [7.18, 8.41, 7.84], [5.27, 7.25, 5.56], [5.75, 7.27, 0.49], [6.51, 9.89, 0.12], [8.88, 7.45, 0.06], [10.01, 6.95, 3.61], [2.33, 5.14, 4.26], [3.51, 5.44, 7.16], [7.58, 9.68, 4.38], [2.26, 0.6, 6.47], [7.41, 1.29, 7.23]], "B": [[5.25, 4.55, 1.14], [9.59, 6.8, 7.57], [1.7, 1.84, 1.13], [5.31, 9.2, 2.67], [9.27, 0.29, 8.04], [4.0, 5.54, 2.39], [8.15, 1.99, 0.42], [7.59, 6.95, 4.05], [0.73, 7.93, 1.13], [3.44, 7.67, 9.04], [5.27, 3.79, 3.41], [10.25, 5.04, 0.74], [8.04, 5.09, 6.98]], "Mg": [[4.61, 9.94, 5.45], [0.5, 1.82, 9.1], [7.76, 4.18, 4.0]], "O": [[1.86, 1.89, 7.64], [3.12, 0.8, 4.85], [2.7, 8.83, 9.35], [6.44, 0.87, 8.86], [2.07, 0.62, 0.71], [1.88, 8.41, 1.69], [3.93, 9.17, 2.53], [8.81, 0.18, 3.26], [9.44, 1.53, 0.54], [9.24, 5.76, 6.79], [8.31, 9.17, 0.42], [8.62, 7.44, 8.36], [4.65, 10.2, 0.13], [5.92, 3.3, 4.49], [9.24, 2.96, 3.95], [4.13, 7.13, 10.06], [7.75, 3.05, 9.95], [7.25, 1.11, 1.07], [3.72, 8.1, 5.05], [3.74, 4.49, 1.24], [1.84, 3.46, 4.27], [4.18, 4.62, 3.57], [5.24, 5.97, 1.77], [6.26, 6.86, 4.19], [1.66, 2.85, 0.16], [5.16, 5.78, 6.49], [9.07, 1.65, 7.88], [6.2, 8.55, 6.37], [2.79, 4.57, 8.62], [6.23, 8.46, 9.29], [4.36, 2.37, 9.12], [7.43, 4.99, 8.17], [3.02, 6.37, 2.93], [3.98, 3.7, 6.6], [9.76, 4.15, 1.62], [0.64, 1.06, 5.16], [0.11, 10.15, 8.67], [9.92, 7.52, 1.9], [5.85, 3.68, 2.17], [5.82, 4.44, 10.12], [5.89, 9.73, 3.81], [1.26, 5.5, 0.73], [7.35, 6.55, 0.41], [0.65, 5.44, 3.66], [6.38, 2.73, 7.3], [4.03, 0.35, 7.2], [0.58, 7.3, 7.49], [7.44, 4.61, 5.87], [8.2, 9.83, 7.57], [2.41, 5.89, 5.83], [1.76, 9.25, 6.84], [0.39, 8.0, 10.08], [8.37, 8.09, 4.39], [9.39, 5.54, 10.03], [6.07, 8.72, 1.64], [1.19, 7.89, 4.38], [7.79, 0.85, 5.46], [1.28, 2.06, 2.43], [3.28, 7.16, 7.79], [8.4, 5.99, 3.56]]}}, "density": {"method": "The volume that VASP's r²SCAN+rVV10 gave after the learned potential's quench.", "known_error": "It was 4% from the measured density (root mean square) in 45 oxide glasses and dense films.", "g_per_cm3": 2.83}, "thermal_conductivity": {"method": "Calculated by the harmonic theory of Allen and Feldman, in r²SCAN+rVV10 without spin, by our plane-wave PAW DFT code. That relaxed the cell's atoms again at its volume, to 0.003 eV/Å, and found its force constants by perturbation theory, at 500 eV and Γ. They were interpolated to 4×4×4 wavevectors, with the long-ranged forces of the Born charges. A mode's diffusivity sums its couplings to the others by the heat flux, and we gave that sum's delta function a Gaussian's standard deviation of 1.6 meV, which is four spacings of the lower half of the modes. The modes have Bose–Einstein statistics, and the structure is frozen at every temperature. Anharmonicity, the long free paths of sound waves, any electrons' heat and a film's interfaces are left out.", "known_error": "It usually reads low, and it failed its check on films. For about 55 bulk oxide glasses at room temperature, it gave a median 0.8 of the measured value, and 0.65 to 1.1 for eight in ten. About a quarter of those were measured as diffusivities, which we multiplied by our own heat capacities. For 19 oxide and nitride films the median was 0.8 too, but that range was 0.5 to 1.6, and it predicted the changes between one laboratory's films no better than assuming none. In–Zn and In–Ga–Zn oxides read 0.45 to 0.75, and no oxide of Hf or Zr could be checked. Other temperatures are nearly unchecked, and the cold values can be much lower still, as Si₃N₄'s was at 100 K.", "at_300_k_w_per_m_k": 1.14, "along_x_y_and_z_at_300_k_w_per_m_k": [1.13, 1.12, 1.16], "by_temperature_w_per_m_k": {"100 K": 0.467, "150 K": 0.716, "200 K": 0.903, "250 K": 1.04, "300 K": 1.14, "400 K": 1.26, "500 K": 1.34, "600 K": 1.39}}, "dielectric_response": {"method": "Perturbation theory in r²SCAN+rVV10 by our DFT code, on a shifted 2×2×2 mesh, with the ions' part from the harmonic modes at Γ. One soft mode can dominate that part in a cell.", "known_error": "These weren't themselves checked against measurements. In 356 oxide cells both constants were a median 2% above those of a method in VASP, whose static constant erred by about 25% against measured oxides. That one was 1.6 to 1.8 times too high for five of nine films with much La or Zr, and only 0.4 to 0.6 of the four highest measured constants, those of Nb₂O₅, SrTa₂O₆, LaLuO₃ and a bismuth borate.", "electronic_dielectric_constant": 2.64, "static_dielectric_constant": 7.2, "mean_born_charges_e": {"Al": 2.78, "B": 2.11, "Mg": 2.07, "O": -1.72}}, "run_times": ["r²SCAN+rVV10 relaxation, perturbation theory with a field and Allen–Feldman sums in our DFT code (101 atoms): 347 s on 16 vCPUs (AMD EPYC)."]}